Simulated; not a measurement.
{"formula": "TaBr5", "space_group": "C2/m", "property": "orbital make-up of the electronic states", "method": {"name": "r²SCAN+rVV10, with Löwdin's projections of the states", "program": "our DFT code", "known_error": "In our tests on 61 crystals, our DFT code and VASP agreed within 0.05 eV on a centre and 1 point on a share nine times in ten, but another choice of orbitals often changes a share by 10 to 60% of itself, and typically moves a centre by 0.1 eV, or by 0.3 for an early metal's d and 0.7 for a metal's p."}, "notes": ["Our DFT code projects the states on free atoms' orbitals, made orthogonal by Löwdin's method, and our own script averages over energy, so counts and shares are approximate.", "A shell's centre is the mean energy of the middle 80% of its filled states, over all its element's atoms, and its marks are the means around their 10% and 90% points. Its count includes its share of the bonds, so a formally empty shell has one too.", "Energies are from the valence-band top, and states are counted down to −17 eV. A shell may have gaps between its marks, so its centre is a mean and needn't be a level. Weight in a distant band can pull a mark far out, and the centre too.", "The shares of the highest filled and the lowest empty state are means over any states that are degenerate with them. Those within 0.3 eV can differ, since a flatter band nearby can outweigh that state.", "The rest of the states lies in shells that aren't named, such as most elements' outer s, or in no orbital, as between the atoms. Most metals' empty p shells aren't projected on, so their neighbours' counts and shares take in part of that weight.", "These states are calculated without spin–orbit coupling, which would split Br 4p and Ta 5d.", "The remaining notes are on the crystal's structure and ground state.", "In a crystal of molecules, the gap in r²SCAN+rVV10 was typically 35 to 45% narrower than by G₀W₀ in our tests."], "structure": {"cell": {"a": 19.376, "b": 18.675, "c": 6.13, "beta": 90.54}, "sites": [["Ta", "4g", 0, 0.1107, 0], ["Ta", "8j", 0.1668, 0.3893, 0.4869], ["Br", "4i", 0.0525, 0, 0.2326], ["Br", "4i", 0.2808, 0, 0.7426], ["Br", "4i", 0.3857, 0, 0.2843], ["Br", "8j", 0.056, 0.1934, 0.248], ["Br", "8j", 0.0635, 0.4013, 0.2499], ["Br", "8j", 0.1033, 0.0984, 0.7692], ["Br", "8j", 0.1109, 0.307, 0.7332], ["Br", "8j", 0.2228, 0.3068, 0.2417], ["Br", "8j", 0.2297, 0.0984, 0.2765]], "relaxed_in": "r²SCAN+rVV10", "starting_structure": "a measured one from the Crystallography Open Database"}, "values": {"filled_shells": {"Ta 5d": {"electrons_per_atom": 3.4, "centre_eV": null, "lower_mark_eV": null, "upper_mark_eV": -1.7}, "Br 4p": {"electrons_per_atom": 5.2, "centre_eV": -1.88, "lower_mark_eV": -3.7, "upper_mark_eV": -0.3}}, "shares_within_0.3_eV_of_the_valence_band_top_percent": {"Br 4p": 99, "Ta 5d": 1}, "shares_within_0.3_eV_of_the_conduction_band_bottom_percent": {"Ta 5d": 70, "Br 4p": 27, "the rest": 3}, "shares_of_the_highest_filled_state_percent": {"Br 4p": 99, "Ta 5d": 1}, "shares_of_the_lowest_empty_state_percent": {"Ta 5d": 74, "Br 4p": 23, "the rest": 4}}, "ground_state": {"method": "r²SCAN+rVV10", "program": "our DFT code", "energy_above_hull_meV_per_atom": 0, "magnetic_order": "none"}, "notes_on_the_results": {"notes": ["Part of Ta 5d lies far down, among the s bands, which pull its lower mark down to −9.7 eV, and can pull its centre too, which comes out at −3.23 eV, so neither is given as a value."]}, "run_times": {"this_property": ["Our DFT code, r²SCAN+rVV10 single point with density of states (36 atoms, 36 k-points, 225-point k-mesh for the density of states): 4.0 min on 16 vCPUs (Intel Xeon)."]}}